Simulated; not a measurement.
{"formula": "Nb3Ir4Ga", "space_group": "P4/mmm", "property": "orbital make-up of the electronic states", "method": {"name": "r²SCAN, with Löwdin's projections of the states", "program": "our DFT code", "known_error": "In our tests on 61 crystals, our DFT code and VASP agreed within 0.05 eV on a centre and 1 point on a share nine times in ten, but another choice of orbitals often changes a share by 10 to 60% of itself, and typically moves a centre by 0.1 eV, or by 0.3 for an early metal's d and 0.7 for a metal's p."}, "notes": ["Our DFT code projects the states on free atoms' orbitals, made orthogonal by Löwdin's method, and our own script averages over energy, so counts and shares are approximate.", "A shell's centre is the mean energy of the middle 80% of its filled states, over all its element's atoms, and its marks are the means around their 10% and 90% points. Its count includes its share of the bonds, so a formally empty shell has one too.", "Energies are from the Fermi level, and states are counted down to −12 eV, or −17 for Nb 4d, Ga 4s and Ga 4p. A shell may have gaps between its marks, so its centre is a mean and needn't be a level. Weight in a distant band can pull a mark far out, and the centre too.", "Densities of states are of both spins, and are converged to about 5%, except beside narrow peaks and in dips. Those at the Fermi level are averaged over about 0.1 eV, so beside a steep edge they take in its tail.", "The rest of the states lies in shells that aren't named, such as most elements' outer s, or in no orbital, as between the atoms. Most metals' empty p shells aren't projected on, so their neighbours' counts and shares take in part of that weight.", "These states are calculated without spin–orbit coupling, which would split Ir 5d."], "structure": {"cell": {"a": 2.88, "c": 14.783}, "sites": [["Nb", "1a", 0, 0, 0], ["Nb", "2g", 0, 0, 0.2602], ["Ir", "2h", 0.5, 0.5, 0.1292], ["Ir", "2h", 0.5, 0.5, 0.3895], ["Ga", "1b", 0, 0, 0.5]], "relaxed_in": "r²SCAN", "starting_structure": "a calculated one from the Alexandria database"}, "values": {"filled_shells": {"Nb 4d": {"electrons_per_atom": 4.1, "centre_eV": -2.75, "lower_mark_eV": -5.4, "upper_mark_eV": -0.4}, "Ir 5d": {"electrons_per_atom": 7.9, "centre_eV": -3.22, "lower_mark_eV": -5.3, "upper_mark_eV": -1.1}, "Ga 4s": {"electrons_per_atom": 1.0, "centre_eV": -8.14, "lower_mark_eV": -11.1, "upper_mark_eV": -3.2}, "Ga 4p": {"electrons_per_atom": 2.3, "centre_eV": -4.97, "lower_mark_eV": -9.1, "upper_mark_eV": -1.2}}, "states_at_the_fermi_level_per_eV_per_atom": 0.63, "mean_states_per_eV_per_atom_in_ranges_from_the_fermi_level": {"−1.5 to 0 eV": 0.81, "−0.3 to 0 eV": 0.66, "0 to 0.3 eV": 0.59, "0 to 1.5 eV": 0.45}, "shares_at_the_fermi_level_percent": {"Nb 4d": 58, "Ir 5d": 28, "Ga 4p": 2, "the rest": 12}, "states_at_the_fermi_level_per_eV_per_atom_of_its_element": {"Nb 4d": 0.97, "Ir 5d": 0.36, "Ga 4s": 0.013, "Ga 4p": 0.1}}, "ground_state": {"method": "r²SCAN", "program": "our DFT code", "energy_above_hull_meV_per_atom": 35, "magnetic_order": "none"}, "notes_on_the_results": {"notes": ["Within 1.5 eV of the Fermi level the density of states, per eV and atom and averaged over about 0.1 eV, is highest (0.97) at −0.60 eV. Within 1.5 eV of the Fermi level it is lowest (0.26) at +1.10 eV."]}, "run_times": {"this_property": ["Our DFT code, r²SCAN single point with density of states (8 atoms, 432 k-points, 2,645-point k-mesh for the density of states): 12 s on 16 vCPUs (AMD EPYC)."]}}